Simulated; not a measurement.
{"series": "Ions by the loss of OMe from HfClₙ(OMe)2, in the gas", "what_changes": "the number of Cl ligands, n", "about": "These values are gathered from the members' own records, and the series may have further members that aren't given here. A pair of members is compared in the methods that have both. The methods disagree on it if two put it in opposite orders, each by more than any stated margin, and it's otherwise too close to tell if one is within that margin. Signs are counted likewise. A percentage is null where the mean size is within the margin. Agreement between methods doesn't show that they're right.", "quantities": [{"quantity": "the threshold at 0 K of dissociative attachment, with the electron on what is lost, in eV", "methods_and_checks": ["A threshold is the least energy that an electron has to bring for the parts at rest, with no barrier or resonance calculated, and a negative one means that the step gives out energy. Single points in PySCF, in a triple-zeta basis with diffuse functions (quadruple zeta for CCSD(T)), on ωB97X-D3(BJ) structures, with a shared spin–orbit shift and, unless the value is vertical, zero-point energy. A member may never have been made. Each ion has the lowest form that any start reached. Other isomers weren't searched for, and may lie lower. Thresholds of attachment aren't checked against measurements."], "members": [{"member": "e⁻ + Hf(OMe)2 → Hf(OMe) + OCH3⁻", "ωB97M-V": 3.66, "PBE0-D3(BJ)": 3.59, "r²SCAN-D4": 3.43, "B2GP-PLYP-D3(BJ)": 3.8, "CCSD(T)": 3.72}, {"member": "e⁻ + HfCl(OMe)2 → HfCl(OMe) + OCH3⁻", "ωB97M-V": 3.43, "PBE0-D3(BJ)": 3.69, "r²SCAN-D4": 3.78, "B2GP-PLYP-D3(BJ)": 3.59, "CCSD(T)": 3.45}, {"member": "e⁻ + HfCl2(OMe)2 → HfCl2(OMe) + OCH3⁻", "ωB97M-V": 3.77, "PBE0-D3(BJ)": 3.68, "r²SCAN-D4": 3.66, "B2GP-PLYP-D3(BJ)": 3.85, "CCSD(T)": 3.8}], "agreement": {"margin": 0.05, "all methods": {"on_each_member's_sign": {"agree": 3, "disagree": 0}, "on_each_pair's_order": {"agree": 0, "disagree": 2, "too_close_to_tell": 1}}, "PBE0-D3(BJ) against ωB97M-V": {"on_each_member's_sign": {"agree": 3, "disagree": 0}, "on_each_pair's_order": {"agree": 1, "disagree": 1, "too_close_to_tell": 1}, "mean_difference": 0.0333, "mean_absolute_difference_as_percent_of_the_mean_size": 3.9, "mean_absolute_difference_in_changes_between_members_as_percent_of_their_mean_size": 102.9}, "r²SCAN-D4 against ωB97M-V": {"on_each_member's_sign": {"agree": 3, "disagree": 0}, "on_each_pair's_order": {"agree": 1, "disagree": 2}, "mean_difference": 0.00333, "mean_absolute_difference_as_percent_of_the_mean_size": 6.4, "mean_absolute_difference_in_changes_between_members_as_percent_of_their_mean_size": 170.6}, "B2GP-PLYP-D3(BJ) against ωB97M-V": {"on_each_member's_sign": {"agree": 3, "disagree": 0}, "on_each_pair's_order": {"agree": 2, "disagree": 0, "too_close_to_tell": 1}, "mean_difference": 0.127, "mean_absolute_difference_as_percent_of_the_mean_size": 3.5, "mean_absolute_difference_in_changes_between_members_as_percent_of_their_mean_size": 23.5}, "CCSD(T) against ωB97M-V": {"on_each_member's_sign": {"agree": 3, "disagree": 0}, "on_each_pair's_order": {"agree": 3, "disagree": 0}, "mean_difference": 0.0367, "mean_absolute_difference_as_percent_of_the_mean_size": 1.0, "mean_absolute_difference_in_changes_between_members_as_percent_of_their_mean_size": 11.8}}}, {"quantity": "the threshold at 0 K of dissociative ionisation, in eV", "methods_and_checks": ["A threshold is the least energy that an electron has to bring for the parts at rest, with no barrier or resonance calculated, and a negative one means that the step gives out energy. Single points in PySCF, in a triple-zeta basis with diffuse functions (quadruple zeta for CCSD(T)), on ωB97X-D3(BJ) structures, with a shared spin–orbit shift and, unless the value is vertical, zero-point energy. A member may never have been made. Each ion has the lowest form that any start reached. Other isomers weren't searched for, and may lie lower. The check that follows covers only the members that are marked as within it. On 16 measured thresholds of dissociative ionisation (of halomethanes, three hydrides and three carbonyls), ωB97M-V is off by a mean of 0.25 eV (2.1%), which passes the limit of 3% that was set beforehand, as do its trends."], "members": [{"member": "e⁻ + Hf(OMe)2 → Hf(OMe)⁺ + OCH3 + 2 e⁻", "note": "In the reference determinant of CCSD(T), Hf(OMe)⁺ is a mixture of spins (⟨S²⟩ is 0.44, against 0.00 for a pure singlet), which makes CCSD(T) less sure.", "ωB97M-V": 11.23, "PBE0-D3(BJ)": 11.09, "r²SCAN-D4": 10.92, "B2GP-PLYP-D3(BJ)": 11.33, "CCSD(T)": 11.41}, {"member": "e⁻ + HfCl(OMe)2 → HfCl(OMe)⁺ + OCH3 + 2 e⁻", "ωB97M-V": 11.87, "PBE0-D3(BJ)": 11.7, "r²SCAN-D4": 11.76, "B2GP-PLYP-D3(BJ)": 11.91, "CCSD(T)": 12.0}, {"member": "e⁻ + HfCl2(OMe)2 → HfCl2(OMe)⁺ + OCH3 + 2 e⁻", "ωB97M-V": 12.35, "PBE0-D3(BJ)": 12.17, "r²SCAN-D4": 12.18, "B2GP-PLYP-D3(BJ)": 12.43, "CCSD(T)": 12.48}], "agreement": {"margin": 0.05, "all methods": {"on_each_member's_sign": {"agree": 3, "disagree": 0}, "on_each_pair's_order": {"agree": 3, "disagree": 0}}, "PBE0-D3(BJ) against ωB97M-V": {"on_each_member's_sign": {"agree": 3, "disagree": 0}, "on_each_pair's_order": {"agree": 3, "disagree": 0}, "mean_difference": -0.163, "mean_absolute_difference_as_percent_of_the_mean_size": 1.4, "mean_absolute_difference_in_changes_between_members_as_percent_of_their_mean_size": 3.6}, "r²SCAN-D4 against ωB97M-V": {"on_each_member's_sign": {"agree": 3, "disagree": 0}, "on_each_pair's_order": {"agree": 3, "disagree": 0}, "mean_difference": -0.197, "mean_absolute_difference_as_percent_of_the_mean_size": 1.7, "mean_absolute_difference_in_changes_between_members_as_percent_of_their_mean_size": 17.9}, "B2GP-PLYP-D3(BJ) against ωB97M-V": {"on_each_member's_sign": {"agree": 3, "disagree": 0}, "on_each_pair's_order": {"agree": 3, "disagree": 0}, "mean_difference": 0.0733, "mean_absolute_difference_as_percent_of_the_mean_size": 0.6, "mean_absolute_difference_in_changes_between_members_as_percent_of_their_mean_size": 5.4}, "CCSD(T) against ωB97M-V": {"on_each_member's_sign": {"agree": 3, "disagree": 0}, "on_each_pair's_order": {"agree": 3, "disagree": 0}, "mean_difference": 0.147, "mean_absolute_difference_as_percent_of_the_mean_size": 1.2, "mean_absolute_difference_in_changes_between_members_as_percent_of_their_mean_size": 4.5}}}, {"quantity": "the threshold at 0 K of dissociative attachment, with the electron on what remains, in eV", "methods_and_checks": ["A threshold is the least energy that an electron has to bring for the parts at rest, with no barrier or resonance calculated, and a negative one means that the step gives out energy. Single points in PySCF, in a triple-zeta basis with diffuse functions (quadruple zeta for CCSD(T)), on ωB97X-D3(BJ) structures, with a shared spin–orbit shift and, unless the value is vertical, zero-point energy. A member may never have been made. Each ion has the lowest form that any start reached. Other isomers weren't searched for, and may lie lower. Thresholds of attachment aren't checked against measurements."], "members": [{"member": "e⁻ + HfCl(OMe)2 → HfCl(OMe)⁻ + OCH3", "ωB97M-V": 4.23, "PBE0-D3(BJ)": 4.25, "r²SCAN-D4": 4.39, "B2GP-PLYP-D3(BJ)": 4.41, "CCSD(T)": 4.32}, {"member": "e⁻ + HfCl2(OMe)2 → HfCl2(OMe)⁻ + OCH3", "ωB97M-V": 4.28, "PBE0-D3(BJ)": 4.22, "r²SCAN-D4": 4.3, "B2GP-PLYP-D3(BJ)": 4.4, "CCSD(T)": 4.27}], "agreement": {"margin": 0.05, "all methods": {"on_each_member's_sign": {"agree": 2, "disagree": 0}, "on_each_pair's_order": {"agree": 0, "disagree": 0, "too_close_to_tell": 1}}, "PBE0-D3(BJ) against ωB97M-V": {"on_each_member's_sign": {"agree": 2, "disagree": 0}, "on_each_pair's_order": {"agree": 0, "disagree": 0, "too_close_to_tell": 1}, "mean_difference": -0.02, "mean_absolute_difference_as_percent_of_the_mean_size": 0.9, "mean_absolute_difference_in_changes_between_members_as_percent_of_their_mean_size": null}, "r²SCAN-D4 against ωB97M-V": {"on_each_member's_sign": {"agree": 2, "disagree": 0}, "on_each_pair's_order": {"agree": 0, "disagree": 0, "too_close_to_tell": 1}, "mean_difference": 0.09, "mean_absolute_difference_as_percent_of_the_mean_size": 2.1, "mean_absolute_difference_in_changes_between_members_as_percent_of_their_mean_size": null}, "B2GP-PLYP-D3(BJ) against ωB97M-V": {"on_each_member's_sign": {"agree": 2, "disagree": 0}, "on_each_pair's_order": {"agree": 0, "disagree": 0, "too_close_to_tell": 1}, "mean_difference": 0.15, "mean_absolute_difference_as_percent_of_the_mean_size": 3.5, "mean_absolute_difference_in_changes_between_members_as_percent_of_their_mean_size": null}, "CCSD(T) against ωB97M-V": {"on_each_member's_sign": {"agree": 2, "disagree": 0}, "on_each_pair's_order": {"agree": 0, "disagree": 0, "too_close_to_tell": 1}, "mean_difference": 0.04, "mean_absolute_difference_as_percent_of_the_mean_size": 1.2, "mean_absolute_difference_in_changes_between_members_as_percent_of_their_mean_size": null}}}]}